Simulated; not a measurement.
{"material": "amorphous SiO₂/largely crystalline HfO₂ with an oxide layer of Tl, at 10.9×10¹⁴ cations/cm²", "family": "thinner and thicker dipole layers between amorphous silica and largely crystalline hafnia", "design": {"dopant": "Tl", "codopant": null, "share": 50, "cations": 12}, "added_cations_1e14_per_cm2": {"Tl": 10.88}, "method": "Learned potentials made this structure. NEP89 quenched the two films, and PET-MAD relaxed them, and then, with every mass set to 25 u, melted the middle of the stack at 5000 K, held it at 3200 K for 4.5 ps, cooled it to 1400 K in 9 ps and then to 100 K, and relaxed it. r²SCAN at 500 eV (PAW, Γ point, dipole correction) then relaxed it for up to 12 steps, towards 0.12 eV/Å. Atoms tagged 0 stayed where the potentials put them, and those tagged 2 moved as one body. The undoped stacks' and crystalline oxides' values were calculated beforehand in the DFT code, with the same PAW files. A threshold shift is the vacuum step of a blank, which is the same stack with a layer of HfO₂, less this stack's. The blank's layer has as many cations as this one. What HSE06 adds to the blank is taken from a blank with eight. No cell was tested for whether bonds still join the silica to the hafnia.", "check_against_measurements": "At this dose the method failed its check. With La, Al and Y, mean shifts from the blank were 0.37 V off, where predicting no shift gives 0.29, though the three came out in the measured order. From the stack with no layer, which wasn't the check's zero, they were 0.20 V off. The measured values were interpolated or scaled from other doses, and the other elements and quantities are unchecked at this one. No measured shift was compared for Tl.", "limits": "There is no silicon channel, gate metal or fixed charge, and the layer was put at the interface by hand. The potentials have no explicit long-range electrostatics. PET-MAD's energies favour large dipoles more than r²SCAN's do, so it probably exaggerates differences between layers. The slab's free faces can set its gap. The melt's height is fixed by an assumed volume for each oxide, which the added thickness mostly repeats.", "note": "This is one small glass. Its step scatters from glass to glass by 0.6 to 1.2 V, depending on the layer, so only the mean of many is a prediction. A state's shares are as the DFT code divides it among the atoms, and another division would give other shares.", "zero_of_the_shifts": "The blank only adds HfO₂ to HfO₂, which should shift nothing, yet its vacuum step lies 0.41 ± 0.05 V from that of the stack with no layer, for an unknown cause. So the zero of these shifts is unsure by about that much, and those from the blank were mostly more negative than the measured ones.", "threshold_shift_of_all_cells_V": {"mean": -1.462, "standard_error": 0.076, "cells": 119, "mean_from_the_stack_with_no_layer": -1.042}, "r2SCAN": {"vacuum_step_hafnia_less_silica_eV": -0.507, "slab_gap_eV": 2.847, "highest_filled_state_shares": {"Si": 0.02, "O": 0.59, "Hf": 0.01, "Tl": 0.38}, "lowest_empty_state_shares": {"Si": 0.0, "O": 0.24, "Hf": 0.04, "Tl": 0.71}, "threshold_shift_V": -1.316, "largest_force_left_eV_per_angstrom": 0.082, "dopants": {"Tl": {"effective_coordination_number": 3.23, "oxygen_bond_angstrom": 2.588, "share_of_its_oxygens_on_Si": 0.32, "share_of_its_oxygens_on_Hf": 0.68}}, "Si_O_Si_bridges": 46, "oxygens_on_one_Si": 4, "O_O_bonds": 0}, "structure_from_the_learned_potentials": {"cell_angstrom": [10.5, 10.5, 30.0], "elements": "Si Si Si O O O O O Si O O O O O O O O O Si O Si O O O Si O O O O O Si O Si O O Si Si O Si Si Si O O O Si O O O Si O O Si O Si Si O O O O O O O O Si O O O Si Si O Si Si Hf O O Hf Hf O Hf O O O O O O Hf O Hf O Hf Hf O O Hf Hf O O O O Hf O O Hf O O O O Hf Hf Hf O Hf O O O O O Hf O O O O O Hf O Hf Hf O Hf O O O Hf O Hf O O O O O Hf O O O Tl O O O Tl Tl Tl Tl Tl Tl Tl Tl Tl O O Tl Tl O", "tags": "101000110010010110110100101010110101100011110110011011010001100101011000122122212221121222221212122211121121112211112121112121221111222221211121111111111111111111", "positions_angstrom": [[4.767, 8.249, 11.135], [5.356, 6.507, 5.664], [5.539, 1.607, 8.976], [4.18, 5.397, 5.504], [1.628, 4.806, 5.432], [1.114, 8.47, 7.598], [2.146, 3.043, 11.833], [6.004, 4.304, 11.93], [8.049, 5.33, 5.876], [6.78, 2.412, 8.329], [9.195, 5.861, 13.837], [6.089, 2.103, 5.812], [2.906, 4.525, 7.728], [0.405, 1.393, 10.553], [0.042, 10.028, 5.8], [7.767, 2.938, 10.628], [5.356, 6.895, 11.86], [6.75, 5.894, 5.071], [3.149, 5.522, 8.995], [5.378, 9.509, 11.911], [1.043, 8.726, 6.006], [5.36, 8.119, 9.624], [2.514, 9.02, 5.447], [9.442, 9.755, 8.132], [0.559, 2.153, 9.084], [4.476, 9.098, 7.351], [3.147, 8.303, 11.185], [7.927, 3.803, 6.385], [6.312, 1.489, 12.152], [8.487, 1.21, 6.582], [9.003, 3.919, 10.331], [2.17, 2.376, 9.327], [0.017, 8.71, 8.756], [1.107, 5.345, 12.767], [3.513, 2.834, 5.791], [2.014, 1.766, 10.847], [10.138, 4.711, 13.265], [0.571, 7.324, 5.346], [4.574, 1.642, 6.164], [4.758, 7.742, 8.184], [6.286, 2.851, 11.268], [10.018, 3.35, 9.195], [6.079, 0.306, 9.76], [5.079, 2.619, 10.175], [0.358, 5.767, 5.785], [9.656, 4.183, 11.757], [0.878, 9.178, 10.051], [5.62, 6.753, 7.247], [9.351, 6.058, 8.311], [2.013, 5.246, 10.169], [8.6, 5.258, 9.521], [4.083, 9.208, 5.77], [4.543, 5.316, 9.863], [2.138, 4.699, 11.726], [9.804, 0.37, 7.004], [9.718, 7.386, 9.146], [4.896, 7.964, 5.045], [0.142, 5.61, 7.406], [4.504, 1.344, 7.768], [7.957, 9.929, 11.509], [3.576, 5.121, 12.325], [0.369, 1.413, 7.708], [4.37, 0.25, 5.346], [4.902, 5.391, 11.454], [9.456, 5.36, 5.05], [1.1, 9.294, 12.69], [3.315, 7.041, 8.351], [1.894, 9.373, 11.326], [6.513, 0.04, 11.335], [8.207, 6.273, 7.197], [3.06, 4.377, 6.104], [7.349, 2.369, 6.793], [6.342, 7.28, 18.79], [9.85, 5.186, 24.898], [6.353, 7.993, 24.954], [8.141, 10.267, 20.849], [1.104, 9.144, 24.523], [9.852, 10.436, 24.9], [8.101, 3.893, 24.528], [2.684, 0.368, 11.239], [1.102, 7.674, 23.132], [1.1, 5.149, 22.94], [2.851, 5.186, 24.894], [9.737, 1.108, 21.26], [10.047, 2.05, 17.521], [2.852, 1.31, 23.424], [2.707, 1.063, 21.199], [8.104, 9.143, 24.527], [6.349, 2.743, 24.955], [6.351, 1.307, 23.429], [1.101, 3.894, 24.522], [8.099, 2.422, 23.141], [8.253, 6.237, 19.138], [2.853, 6.56, 23.424], [8.082, 4.959, 20.739], [4.61, 10.399, 22.942], [7.628, 8.718, 19.637], [2.853, 7.996, 24.95], [4.607, 5.15, 22.942], [4.602, 3.894, 24.525], [9.875, 3.906, 20.686], [2.913, 5.96, 21.181], [1.081, 10.24, 20.887], [8.102, 7.673, 23.138], [6.882, 7.353, 16.944], [6.425, 3.817, 21.228], [8.101, 5.146, 22.944], [2.579, 7.781, 18.263], [9.649, 7.692, 19.514], [2.883, 2.009, 19.357], [4.604, 7.674, 23.136], [9.85, 1.308, 23.427], [4.517, 8.151, 18.445], [0.085, 0.278, 15.492], [2.152, 8.886, 19.992], [6.37, 6.412, 21.216], [8.101, 10.397, 22.945], [9.586, 2.291, 19.424], [6.351, 5.184, 24.901], [7.994, 0.976, 19.258], [7.847, 3.465, 19.206], [0.881, 6.554, 19.106], [1.1, 10.399, 22.94], [0.78, 0.239, 17.317], [9.855, 7.995, 24.95], [6.23, 2.287, 19.839], [4.606, 9.144, 24.525], [1.1, 2.423, 23.133], [1.052, 5.198, 20.673], [2.178, 9.189, 16.963], [6.481, 0.989, 21.323], [9.827, 6.375, 21.259], [6.353, 6.557, 23.428], [4.602, 2.424, 23.135], [9.851, 6.558, 23.426], [6.352, 10.434, 24.903], [2.853, 10.436, 24.893], [0.889, 0.976, 19.344], [2.85, 2.746, 24.948], [2.861, 6.317, 16.885], [4.785, 5.074, 20.829], [4.331, 3.297, 20.008], [9.852, 2.745, 24.952], [9.867, 9.068, 20.968], [4.458, 0.14, 16.704], [4.809, 1.177, 18.857], [5.314, 5.558, 18.938], [10.13, 9.095, 18.108], [7.911, 9.695, 16.896], [8.411, 7.393, 11.788], [8.336, 5.551, 16.204], [3.352, 7.547, 14.832], [9.554, 0.727, 12.678], [1.076, 4.472, 16.963], [0.173, 8.386, 14.721], [4.644, 9.408, 20.748], [1.81, 1.862, 14.496], [10.406, 3.474, 14.259], [2.46, 1.491, 17.394], [8.662, 2.226, 15.526], [4.759, 4.859, 16.744], [1.708, 3.696, 19.486]]}, "structure_after_r2SCAN": {"cell_angstrom": [10.5, 10.5, 30.0], "elements": "Si Si Si O O O O O Si O O O O O O O O O Si O Si O O O Si O O O O O Si O Si O O Si Si O Si Si Si O O O Si O O O Si O O Si O Si Si O O O O O O O O Si O O O Si Si O Si Si Hf O O Hf Hf O Hf O O O O O O Hf O Hf O Hf Hf O O Hf Hf O O O O Hf O O Hf O O O O Hf Hf Hf O Hf O O O O O Hf O O O O O Hf O Hf Hf O Hf O O O Hf O Hf O O O O O Hf O O O Tl O O O Tl Tl Tl Tl Tl Tl Tl Tl Tl O O Tl Tl O", "tags": "101000110010010110110100101010110101100011110110011011010001100101011000122122212221121222221212122211121121112211112121112121221111222221211121111111111111111111", "positions_angstrom": [[4.783, 8.254, 11.129], [5.356, 6.507, 5.664], [5.539, 1.606, 8.981], [4.18, 5.397, 5.504], [1.628, 4.806, 5.432], [1.114, 8.47, 7.598], [2.145, 3.047, 11.827], [5.976, 4.299, 11.95], [8.049, 5.33, 5.876], [6.78, 2.412, 8.329], [9.23, 5.884, 13.883], [6.089, 2.103, 5.812], [2.906, 4.525, 7.728], [0.404, 1.385, 10.575], [0.042, 10.028, 5.8], [7.725, 2.952, 10.614], [5.366, 6.896, 11.847], [6.75, 5.894, 5.071], [3.151, 5.52, 8.996], [5.404, 9.505, 11.909], [1.043, 8.726, 6.006], [5.372, 8.123, 9.614], [2.514, 9.02, 5.447], [9.442, 9.755, 8.132], [0.54, 2.138, 9.102], [4.476, 9.098, 7.351], [3.166, 8.316, 11.158], [7.927, 3.803, 6.385], [6.29, 1.495, 12.166], [8.487, 1.21, 6.582], [8.972, 3.92, 10.343], [2.151, 2.376, 9.324], [0.017, 8.71, 8.756], [1.075, 5.34, 12.728], [3.513, 2.834, 5.791], [2.011, 1.77, 10.847], [10.13, 4.712, 13.27], [0.571, 7.324, 5.346], [4.574, 1.642, 6.164], [4.758, 7.742, 8.184], [6.261, 2.851, 11.28], [9.982, 3.319, 9.215], [6.097, 0.318, 9.773], [5.063, 2.616, 10.174], [0.358, 5.767, 5.785], [9.582, 4.204, 11.781], [0.904, 9.197, 10.012], [5.62, 6.753, 7.247], [9.351, 6.058, 8.311], [2.006, 5.246, 10.154], [8.601, 5.257, 9.514], [4.083, 9.208, 5.77], [4.547, 5.312, 9.857], [2.13, 4.701, 11.714], [9.804, 0.37, 7.004], [9.725, 7.385, 9.144], [4.896, 7.964, 5.045], [0.142, 5.61, 7.406], [4.504, 1.344, 7.768], [7.979, 9.961, 11.542], [3.562, 5.132, 12.308], [0.369, 1.413, 7.708], [4.37, 0.25, 5.346], [4.892, 5.398, 11.455], [9.456, 5.36, 5.05], [1.071, 9.302, 12.619], [3.315, 7.041, 8.351], [1.914, 9.386, 11.29], [6.534, 0.054, 11.352], [8.207, 6.273, 7.197], [3.06, 4.377, 6.104], [7.349, 2.369, 6.793], [6.611, 7.302, 18.757], [10.096, 5.167, 24.872], [6.6, 7.974, 24.928], [8.398, 10.273, 20.826], [1.35, 9.125, 24.497], [10.098, 10.416, 24.874], [8.347, 3.874, 24.502], [2.707, 0.377, 11.208], [1.348, 7.655, 23.106], [1.347, 5.13, 22.914], [3.097, 5.167, 24.868], [9.991, 1.108, 21.231], [10.304, 2.011, 17.477], [3.098, 1.291, 23.398], [2.954, 1.072, 21.18], [8.35, 9.124, 24.501], [6.595, 2.724, 24.929], [6.597, 1.288, 23.403], [1.348, 3.875, 24.496], [8.346, 2.403, 23.115], [8.494, 6.237, 19.08], [3.099, 6.541, 23.398], [8.323, 4.951, 20.699], [4.857, 10.38, 22.916], [7.881, 8.716, 19.618], [3.099, 7.977, 24.924], [4.854, 5.131, 22.916], [4.849, 3.874, 24.499], [10.117, 3.903, 20.656], [3.16, 5.942, 21.149], [1.336, 10.234, 20.871], [8.349, 7.654, 23.112], [7.128, 7.401, 16.865], [6.657, 3.798, 21.191], [8.347, 5.127, 22.918], [2.832, 7.787, 18.294], [9.881, 7.692, 19.502], [3.114, 2.011, 19.345], [4.851, 7.655, 23.11], [10.096, 1.288, 23.401], [4.798, 8.155, 18.29], [0.453, 0.197, 15.439], [2.435, 8.866, 20.026], [6.631, 6.393, 21.191], [8.348, 10.378, 22.919], [9.858, 2.286, 19.396], [6.598, 5.165, 24.875], [8.259, 0.975, 19.229], [8.106, 3.465, 19.173], [1.113, 6.559, 19.112], [1.347, 10.38, 22.914], [1.052, 0.202, 17.28], [10.101, 7.976, 24.924], [6.49, 2.282, 19.805], [4.852, 9.125, 24.499], [1.346, 2.404, 23.107], [1.293, 5.191, 20.663], [2.47, 9.187, 17.003], [6.735, 0.989, 21.292], [10.052, 6.365, 21.229], [6.6, 6.538, 23.402], [4.849, 2.405, 23.109], [10.098, 6.539, 23.4], [6.599, 10.415, 24.877], [3.1, 10.417, 24.867], [1.141, 0.957, 19.318], [3.096, 2.727, 24.922], [3.106, 6.189, 17.085], [5.038, 5.076, 20.8], [4.58, 3.345, 19.866], [10.099, 2.726, 24.926], [10.124, 9.072, 20.931], [4.713, 0.299, 16.696], [5.04, 1.126, 18.904], [5.591, 5.599, 18.925], [10.393, 9.074, 18.088], [8.261, 9.687, 16.78], [8.477, 7.447, 11.823], [8.185, 5.386, 16.05], [4.863, 7.622, 15.606], [9.672, 0.617, 12.853], [1.075, 4.847, 17.023], [0.963, 8.201, 14.74], [4.935, 9.432, 20.7], [1.954, 2.082, 14.635], [10.4, 3.466, 14.245], [2.726, 1.48, 17.388], [8.766, 2.235, 15.667], [4.681, 4.438, 17.057], [1.931, 3.696, 19.462]]}, "run_times": ["melt and quench of 2 cells with the learned potential PET-MAD, 64 runs (162 atoms): 2,665 to 5,609 s each on 4 vCPUs (AMD EPYC, Intel Xeon).", "r²SCAN relaxation, 119 runs (162 atoms): 107 to 829 s each on 16 vCPUs (AMD EPYC, Intel Xeon).", "HSE06 single point, 4 runs (162 atoms): 426 to 900 s each on 16 vCPUs (AMD EPYC, Intel Xeon)."]}